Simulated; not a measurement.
{"formula": "SrCl2·6H2O", "space_group": "P321", "property": "orbital make-up of the electronic states", "method": {"name": "r²SCAN+rVV10, with Löwdin's projections of the states", "program": "our DFT code", "known_error": "In our tests on 61 crystals, our DFT code and VASP agreed within 0.05 eV on a centre and 1 point on a share nine times in ten, but another choice of orbitals often changes a share by 10 to 60% of itself, and typically moves a centre by 0.1 eV, or by 0.3 for an early metal's d and 0.7 for a metal's p."}, "notes": ["Our DFT code projects the states on free atoms' orbitals, made orthogonal by Löwdin's method, and our own script averages over energy, so counts and shares are approximate.", "A shell's centre is the mean energy of the middle 80% of its filled states, over all its element's atoms, and its marks are the means around their 10% and 90% points. Its count includes its share of the bonds, so a formally empty shell has one too.", "What a shell has below the lowest energy that is counted, as in the 2s bands of N, O and F, is left out, so its count can be short.", "Energies are from the valence-band top, and states are counted down to −12 eV. A shell may have gaps between its marks, so its centre is a mean and needn't be a level. Weight in a distant band can pull a mark far out, and the centre too.", "The shares of the highest filled and the lowest empty state are means over any states that are degenerate with them. Those within 0.3 eV can differ, since a flatter band nearby can outweigh that state.", "The empty d shell of Sr is projected on for the shares, and not for the counts.", "The d shell of Sr is wide enough to take in part of the neighbours' states, so its weight in the filled states can be too high.", "The remaining notes are on the crystal's structure and ground state.", "The gap in r²SCAN+rVV10 is typically 20 to 30% too narrow, by our tests."], "caution": "Some of these results are doubtful; see the notes after them.", "values": {"filled_shells": {"O 2p": {"electrons_per_atom": 5.0, "centre_eV": -3.53, "lower_mark_eV": -7.1, "upper_mark_eV": -0.8}, "H 1s": {"electrons_per_atom": 0.4, "centre_eV": -6.41, "lower_mark_eV": -7.3, "upper_mark_eV": -3.1}, "Cl 3p": {"electrons_per_atom": 5.6, "centre_eV": -0.59, "lower_mark_eV": -1.8, "upper_mark_eV": -0.2}}, "shares_within_0.3_eV_of_the_valence_band_top_percent": {"Cl 3p": 81, "O 2p": 18, "H 1s": 1}, "shares_within_0.3_eV_of_the_conduction_band_bottom_percent": {"H 1s": 41, "O 2p": 3, "Sr 4d": 1, "Cl 3p": 1, "the rest": 53}, "shares_of_the_highest_filled_state_percent": {"Cl 3p": 90, "O 2p": 9}, "shares_of_the_lowest_empty_state_percent": {"H 1s": 40, "O 2p": 2, "Sr 4d": 1, "the rest": 56}}, "structure": {"cell": {"a": 7.886, "c": 4.013}, "sites": [["Sr", "1a", 0, 0, 0], ["O", "3e", 0.3245, 0, 0], ["O", "3f", 0.7768, 0, 0.5], ["H", "6g", 0.0981, 0.4472, 0.0998], ["H", "6g", 0.1129, 0.7576, 0.5185], ["Cl", "2d", "1/3", "2/3", 0.4273]], "relaxed_in": "r²SCAN+rVV10", "starting_structure": "a measured one from the Crystallography Open Database"}, "ground_state": {"method": "r²SCAN+rVV10", "program": "our DFT code", "energy_above_hull_meV_per_atom": 0, "magnetic_order": "none"}, "notes_on_the_results": {"notes": ["The rest of the states lies in shells that aren't named, such as most elements' outer s, or in no orbital, as between the atoms. At the conduction-band bottom it is so large that the named shells are a poor description. Most metals' empty p shells aren't projected on, so their neighbours' counts and shares take in part of that weight."]}, "run_times": {"this_property": ["Our DFT code, r²SCAN+rVV10 single point with density of states, 2 runs (21 atoms, 96 k-points, 896-point k-mesh for the density of states): 20 to 23 s each on 16 vCPUs (AMD EPYC).", "Of these, the runs added for the analysis of the shells (methods run: r²SCAN+rVV10) used 5.3 vCPU-minutes.", "Of these, the runs added for the analysis of the band edges (methods run: r²SCAN+rVV10) used 6.1 vCPU-minutes.", "A calculation may also rest on runs that weren't added for it."]}}